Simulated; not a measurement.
{"formula": "C9H9ClCuN5", "space_group": "P-1", "property": "surface energy and band edges", "of": {"face": "(1 0 0)", "termination": "Cl (out of CuCHCl), with NH (out of CN2H2) at 0.57 Å, N at 0.96 Å, CNH (out of CN2H2) at 1.57 Å, H at 1.96 Å, CuCH (out of CuCHCl) at 2.22 Å and 2 C at 2.44 Å beneath it as cut"}, "method": {"name": "r²SCAN+rVV10 on a slab", "program": "dft"}, "notes": ["The cut isn't flat, but goes round some atoms.", "The cut breaks only long contacts, 2.8 Cu–Cl (3.09 Å) per nm², for the two new faces together.", "The slab is bare and stoichiometric. A learned potential (PET-OMat) chose its cut and starting positions, from which r²SCAN+rVV10 relaxed it.", "The remaining notes are on the crystal's structure and ground state.", "r²SCAN binds monovalent Cu in halides too weakly against divalent Cu and the metal, by 0.3 to 0.5 eV for each Cu atom in our tests against measurement. So it makes the real CuCl, CuBr and CuI unstable, and halides with less Cu too stable.", "r²SCAN+rVV10 puts Cu's and Ag's filled d levels too high, so such a compound's gap is typically 0.6 to 1.1 eV too narrow, and can close."], "caution": "Some of these results are doubtful; see the notes after them.", "values": {"surface_energy_J_per_m2": null, "ionisation_energy_eV": null, "electron_affinity_eV": null}, "structure": {"cell": {"a": 7.215, "b": 7.451, "c": 9.702, "alpha": 82.77, "beta": 77.56, "gamma": 85.23}, "sites": [["Cu", "2i", 0.1623, 0.3305, 0.3871], ["C", "2i", 0.0796, 0.1458, 0.6637], ["C", "2i", 0.1729, 0.8103, 0.9277], ["C", "2i", 0.1957, 0.1094, 0.5211], ["C", "2i", 0.1983, 0.5871, 0.1337], ["C", "2i", 0.2828, 0.7157, 0.0267], ["C", "2i", 0.3689, 0.184, 0.4628], ["C", "2i", 0.4379, 0.3307, 0.8752], ["C", "2i", 0.4665, 0.547, 0.2301], ["C", "2i", 0.47, 0.7555, 0.0213], ["N", "2i", 0.0135, 0.212, 0.064], ["N", "2i", 0.0663, 0.0949, 0.1627], ["N", "2i", 0.0864, 0.9933, 0.7736], ["N", "2i", 0.239, 0.9398, 0.8252], ["N", "2i", 0.2875, 0.5055, 0.2341], ["H", "2i", 0.0708, 0.8287, 0.3383], ["H", "2i", 0.0551, 0.5481, 0.1401], ["H", "2i", 0.1289, 0.2634, 0.6989], ["H", "2i", 0.1598, -0.0083, 0.479], ["H", "2i", 0.2918, 0.3047, 0.8781], ["H", "2i", 0.4291, 0.2726, 0.5204], ["H", "2i", 0.4666, 0.1264, 0.3758], ["H", "2i", 0.4583, 0.1483, 0.0625], ["H", "2i", 0.4648, 0.5222, 0.6877], ["Cl", "2i", 0.1501, 0.614, 0.596]], "relaxed_in": "r²SCAN+rVV10", "starting_structure": "a measured one from the Crystallography Open Database", "slab": {"atoms": 100, "thickness_A": 14.1, "surface_cell": {"a": 7.45, "b": 9.7, "gamma": 82.8}}}, "ground_state": {"method": "r²SCAN+rVV10", "program": "dft", "energy_above_hull_meV_per_atom": 281, "magnetic_order": "none"}, "notes_on_the_results": {"notes": ["More than 3.5 Å below the face, neighbouring atoms move 1.0 Å against each other as the slab relaxes, so it may no longer be a piece of this crystal. So its figures are unreliable, and none is given as a value.", "The remaining notes are on the crystal's structure and ground state.", "Its volume ends 6% smaller than in the measured structure from which it began. The calculation leaves out thermal and zero-point expansion."], "on_the_method": {"known_error": "None applies, since it gives no value."}}, "run_times": {"this_property": ["The learned potential PET-OMat, first guess at the structure, which DFT may not use (50 atoms): 27 s on 4 vCPUs (AMD EPYC).", "The learned potential PET-OMat, screening and relaxations of candidate slabs, 5 runs: from 10 s (at most 128 atoms) to 22 min (at most 200 atoms, 8 faces) on 16 vCPUs, summing to 38 min.", "r²SCAN+rVV10 relaxation in a fixed cell, 9 runs (cell with vacuum): from 69 s (100 atoms, 6 k-points, 11 steps) to 3.8 min (150 atoms, 6 k-points, 12 steps) on 16 vCPUs (Intel Xeon), summing to 19 min.", "r²SCAN+rVV10 single point, 16 runs: from 13 s (50 atoms, 24 k-points) to 58 s (150 atoms, 9 k-points, cell with vacuum) on 16 vCPUs, summing to 9.1 min.", "r²SCAN+rVV10 single point with band energies, 6 runs: from 12 s (50 atoms, 24 k-points, bands at 1 k-point) to 3.0 min (200 atoms, 6 k-points, bands at 14 k-points, cell with vacuum) on 16 vCPUs (Intel Xeon), summing to 8.7 min.", "HSE06 single point (50 atoms, 24 k-points): 39 s on 32 vCPUs (Intel Xeon).", "HSE06 single point, 4 runs (4 k-points, cell with vacuum): from 63 s (100 atoms) to 8.2 min (150 atoms) on 16 vCPUs, summing to 13 min.", "Together these used 24 vCPU-hours.", "These runs were for 5 cuts of its faces together."]}}